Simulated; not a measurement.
{"series": "decomposition of an adsorbed fragment, as the crystal changes (reaction: SiH₂Cl* → SiH₂* + Cl*; face: (001)-2×1; cover of the other sites: none; site: the two atoms of one dimer; other atom's group: Cl; strain: strained by −1.5% in its plane)", "what_changes": "the crystal", "about": "These values are gathered from the members' own records, and the series may have further members that aren't given here. A pair of members is compared in the methods that have both. The methods disagree on it if two put it in opposite orders, each by more than any stated margin, and it's otherwise too close to tell if one is within that margin. Signs are counted likewise. A percentage is null where the mean size is within the margin. Agreement between methods doesn't show that they're right.", "quantities": [{"quantity": "the barrier from the lowest earlier minimum on the surface to the saddle, in eV", "methods_and_checks": ["Plane-wave PAW DFT on slabs in the DFT code, with no zero-point terms. A learned potential proposed the structures, r²SCAN+rVV10 converged them, and any other method is a single point on those. This sort of step missed our check against measurements. Against a barrier that we estimated from the measured lifetime of SiH₃ on Si(001) and an assumed prefactor, with zero-point terms added and the lowest of our mechanisms, r²SCAN+rVV10 was 0.34 eV too low (36% of its size). On the same structures the error was 0.34 eV (37%) in HSE06-D3(BJ), 0.53 eV (56%) in rev-vdW-DF2, 0.40 eV (43%) in RPBE. RPBE has no dispersion term, so can put a state that dispersion binds, as it does a large adsorbed molecule, far too high. The methods' agreement is therefore also counted without it."], "members": [{"member": "Ge, at the two atoms of one dimer (Ge–SiH₂Cl and Ge–Cl)", "note": "Its own record lists a doubt.", "r²SCAN+rVV10": 1.17, "HSE06-D3(BJ)": 1.22, "rev-vdW-DF2": 1.01, "RPBE": 1.23}, {"member": "Si, at the two atoms of one dimer (Si–SiH₂Cl and Si–Cl)", "note": "Its own record lists a doubt.", "r²SCAN+rVV10": 0.48, "HSE06-D3(BJ)": 0.45, "rev-vdW-DF2": 0.42, "RPBE": 0.65}], "agreement": {"margin": 0.03, "all methods but RPBE": {"on_each_member's_sign": {"agree": 2, "disagree": 0}, "on_each_pair's_order": {"agree": 1, "disagree": 0}}, "all methods": {"on_each_member's_sign": {"agree": 2, "disagree": 0}, "on_each_pair's_order": {"agree": 1, "disagree": 0}}, "HSE06-D3(BJ) against r²SCAN+rVV10": {"on_each_member's_sign": {"agree": 2, "disagree": 0}, "on_each_pair's_order": {"agree": 1, "disagree": 0}, "mean_difference": 0.01, "mean_absolute_difference_as_percent_of_the_mean_size": 4.8, "mean_absolute_difference_in_changes_between_members_as_percent_of_their_mean_size": 11.6}, "rev-vdW-DF2 against r²SCAN+rVV10": {"on_each_member's_sign": {"agree": 2, "disagree": 0}, "on_each_pair's_order": {"agree": 1, "disagree": 0}, "mean_difference": -0.11, "mean_absolute_difference_as_percent_of_the_mean_size": 13.3, "mean_absolute_difference_in_changes_between_members_as_percent_of_their_mean_size": 14.5}, "RPBE against r²SCAN+rVV10": {"on_each_member's_sign": {"agree": 2, "disagree": 0}, "on_each_pair's_order": {"agree": 1, "disagree": 0}, "mean_difference": 0.115, "mean_absolute_difference_as_percent_of_the_mean_size": 13.9, "mean_absolute_difference_in_changes_between_members_as_percent_of_their_mean_size": 15.9}}}, {"quantity": "the largest rise on the whole way from the reactants to the products, any desorption included, in eV", "methods_and_checks": ["Plane-wave PAW DFT on slabs in the DFT code, with no zero-point terms. A learned potential proposed the structures, r²SCAN+rVV10 converged them, and any other method is a single point on those. This sort of step missed our check against measurements. Against a barrier that we estimated from the measured lifetime of SiH₃ on Si(001) and an assumed prefactor, with zero-point terms added and the lowest of our mechanisms, r²SCAN+rVV10 was 0.34 eV too low (36% of its size). On the same structures the error was 0.34 eV (37%) in HSE06-D3(BJ), 0.53 eV (56%) in rev-vdW-DF2, 0.40 eV (43%) in RPBE. RPBE has no dispersion term, so can put a state that dispersion binds, as it does a large adsorbed molecule, far too high. The methods' agreement is therefore also counted without it."], "members": [{"member": "Ge, at the two atoms of one dimer (Ge–SiH₂Cl and Ge–Cl)", "note": "Its own record lists a doubt.", "r²SCAN+rVV10": 1.17, "HSE06-D3(BJ)": 1.22, "rev-vdW-DF2": 1.01, "RPBE": 1.23}, {"member": "Si, at the two atoms of one dimer (Si–SiH₂Cl and Si–Cl)", "note": "Its own record lists a doubt.", "r²SCAN+rVV10": 0.48, "HSE06-D3(BJ)": 0.45, "rev-vdW-DF2": 0.42, "RPBE": 0.65}], "agreement": {"margin": 0.03, "all methods but RPBE": {"on_each_member's_sign": {"agree": 2, "disagree": 0}, "on_each_pair's_order": {"agree": 1, "disagree": 0}}, "all methods": {"on_each_member's_sign": {"agree": 2, "disagree": 0}, "on_each_pair's_order": {"agree": 1, "disagree": 0}}, "HSE06-D3(BJ) against r²SCAN+rVV10": {"on_each_member's_sign": {"agree": 2, "disagree": 0}, "on_each_pair's_order": {"agree": 1, "disagree": 0}, "mean_difference": 0.01, "mean_absolute_difference_as_percent_of_the_mean_size": 4.8, "mean_absolute_difference_in_changes_between_members_as_percent_of_their_mean_size": 11.6}, "rev-vdW-DF2 against r²SCAN+rVV10": {"on_each_member's_sign": {"agree": 2, "disagree": 0}, "on_each_pair's_order": {"agree": 1, "disagree": 0}, "mean_difference": -0.11, "mean_absolute_difference_as_percent_of_the_mean_size": 13.3, "mean_absolute_difference_in_changes_between_members_as_percent_of_their_mean_size": 14.5}, "RPBE against r²SCAN+rVV10": {"on_each_member's_sign": {"agree": 2, "disagree": 0}, "on_each_pair's_order": {"agree": 1, "disagree": 0}, "mean_difference": 0.115, "mean_absolute_difference_as_percent_of_the_mean_size": 13.9, "mean_absolute_difference_in_changes_between_members_as_percent_of_their_mean_size": 15.9}}}, {"quantity": "the reaction energy, in eV", "methods_and_checks": ["Plane-wave PAW DFT on slabs in the DFT code, with no zero-point terms. A learned potential proposed the structures, r²SCAN+rVV10 converged them, and any other method is a single point on those. This sort of step missed our check against measurements. Against a barrier that we estimated from the measured lifetime of SiH₃ on Si(001) and an assumed prefactor, with zero-point terms added and the lowest of our mechanisms, r²SCAN+rVV10 was 0.34 eV too low (36% of its size). On the same structures the error was 0.34 eV (37%) in HSE06-D3(BJ), 0.53 eV (56%) in rev-vdW-DF2, 0.40 eV (43%) in RPBE. RPBE has no dispersion term, so can put a state that dispersion binds, as it does a large adsorbed molecule, far too high. The methods' agreement is therefore also counted without it."], "members": [{"member": "Ge, at the two atoms of one dimer (Ge–SiH₂Cl and Ge–Cl)", "note": "Its own record lists a doubt.", "r²SCAN+rVV10": -0.02, "HSE06-D3(BJ)": 0.03, "rev-vdW-DF2": 0.11, "RPBE": 0.12}, {"member": "Si, at the two atoms of one dimer (Si–SiH₂Cl and Si–Cl)", "note": "Its own record lists a doubt.", "r²SCAN+rVV10": -0.83, "HSE06-D3(BJ)": -0.78, "rev-vdW-DF2": -0.71, "RPBE": -0.68}], "agreement": {"margin": 0.03, "all methods but RPBE": {"on_each_member's_sign": {"agree": 1, "disagree": 0, "too_close_to_tell": 1}, "on_each_pair's_order": {"agree": 1, "disagree": 0}}, "all methods": {"on_each_member's_sign": {"agree": 1, "disagree": 0, "too_close_to_tell": 1}, "on_each_pair's_order": {"agree": 1, "disagree": 0}}, "HSE06-D3(BJ) against r²SCAN+rVV10": {"on_each_member's_sign": {"agree": 1, "disagree": 0, "too_close_to_tell": 1}, "on_each_pair's_order": {"agree": 1, "disagree": 0}, "mean_difference": 0.05, "mean_absolute_difference_as_percent_of_the_mean_size": 11.8, "mean_absolute_difference_in_changes_between_members_as_percent_of_their_mean_size": 0.0}, "rev-vdW-DF2 against r²SCAN+rVV10": {"on_each_member's_sign": {"agree": 1, "disagree": 0, "too_close_to_tell": 1}, "on_each_pair's_order": {"agree": 1, "disagree": 0}, "mean_difference": 0.125, "mean_absolute_difference_as_percent_of_the_mean_size": 29.4, "mean_absolute_difference_in_changes_between_members_as_percent_of_their_mean_size": 1.2}, "RPBE against r²SCAN+rVV10": {"on_each_member's_sign": {"agree": 1, "disagree": 0, "too_close_to_tell": 1}, "on_each_pair's_order": {"agree": 1, "disagree": 0}, "mean_difference": 0.145, "mean_absolute_difference_as_percent_of_the_mean_size": 34.1, "mean_absolute_difference_in_changes_between_members_as_percent_of_their_mean_size": 1.2}}}]}